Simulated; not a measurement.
{"material": "amorphous Si₈₅B₁₅ oxide", "family": "silicate glasses and oxynitrides", "design": {"base": "Si", "second": "B", "second_percent": 15, "third": null, "third_percent": 0, "fourth": null, "fourth_percent": 0, "nitrogen": 0}, "nominal_atomic_percent": {"B": 5.13, "O": 65.81, "Si": 29.06}, "method": "One cell of this glass, which learned potentials quenched from the melt and DFT then relaxed. One cell's values scatter about the glass's. Springs kept the hot anions from pairing. So fast a quench leaves more disorder than a real glass has, and the composition may really crystallise or unmix. VASP then calculated the cells in r²SCAN+rVV10 at one k-point, without spin. A cell counts as relaxed if no force is over 0.15 eV/Å. A learned potential proposes how the ions follow a strain or a field, and directions in which it slides are pinned. That can leave one cell's modulus a fifth too high. The moduli are Voigt's averages, an upper bound. Neighbours are counted within 1.32 times the cation's usual distance to its three nearest anions, and their means are over the cations. The mean bond length averages each kind of bond's median. The formation energy is from the elements' crystals and molecules, whose runs had their own cutoff and k-meshes, with no correction. The electrons' responses are plain r²SCAN's. The spectrum is of independent electrons on a finer mesh, with the empty bands raised by HSE06's shift. Tauc's line is fitted where α is 30,000 to 200,000 per cm, and no gap is given where it ends well below the cells' lowest transitions. The index is at 633 nm, from ε∞ in a finite field, with that spectrum's dispersion.", "check_against_measurements": {"summary": "Against measurements on dense films and bulk glasses of oxides and oxynitrides, this method's mean error, and its root-mean-square error in a change, were: density 1% low and 5% (45 cases); Young's modulus 18% low and 21% (29 cases); index 1% high and 3% (34 cases); dielectric constant κ 3% low and 37% (76 cases); Tauc gap 13% low and 23% (31 cases, and 1 with no value). Over amorphous materials of all sorts, they were 1% high and 2% for 50 bond lengths, and 1% high and 13% for 53 coordination numbers. No formation energy or thermal conductivity was compared.", "properties": {"density": {"bar": "met", "least_change_taken_as_resolved": "12%"}, "Young's modulus": {"bar": "missed, with an error in a change of 21% (23% among films), against a bar of 11% and 64% for predicting no change", "least_change_taken_as_resolved": "26%"}, "refractive index": {"bar": "missed, with an error in a change of 4.1% among films, against a bar of 3.5% and 19% for predicting no change", "least_change_taken_as_resolved": "7%"}, "dielectric constant κ": {"bar": "missed, with an error in a change of 37% (45% among films), against a bar of 15% and 90% for predicting no change", "least_change_taken_as_resolved": "57%"}, "Tauc gap": {"bar": "missed, with an error in a change of 23%, against a bar of 9% and 39% for predicting no change", "least_change_taken_as_resolved": "26%"}, "mean bond length": {"bar": "missed, with an error in a change of 2.7% among films, against a bar of 2% and 22% for predicting no change", "least_change_taken_as_resolved": "4%"}, "mean coordination number": {"bar": "missed, with an error in a change of 13% (15% among films), against a bar of 10% and 69% for predicting no change", "least_change_taken_as_resolved": "17%"}}}, "atoms_in_the_cell": {"B": 4, "O": 64, "Si": 29}, "density_g_per_cm3": 2.106, "youngs_modulus_gpa": 57.835, "mean_coordination": 3.879, "mean_bond_length_angstrom": 1.599, "formation_energy_ev_per_atom": -2.912, "static_dielectric_constant": 3.493, "refractive_index": 1.443, "tauc_gap_ev": 8.238, "bulk_modulus_gpa": 31.15, "shear_modulus_gpa": 24.289, "electronic_dielectric_constant": 2.062, "hse06_gap_between_levels_at_gamma_ev": 7.329, "failures": [], "structure_from_the_learned_potential": {"cubic_cell_side_angstrom": 11.4, "positions_angstrom": {"B": [[10.112, 1.409, 9.793], [2.81, 0.323, 9.863], [6.794, 8.901, 4.445], [4.685, 1.482, 2.355]], "O": [[2.738, 7.675, 3.075], [6.103, 4.015, 4.313], [11.113, 5.458, 4.592], [9.888, 5.021, 6.701], [0.669, 9.712, 1.092], [10.307, 5.353, 2.105], [1.532, 1.346, 4.429], [11.05, 3.137, 3.401], [7.081, 9.017, 3.112], [5.758, 7.348, 8.2], [9.538, 9.029, 1.834], [7.731, 9.671, 7.373], [1.005, 5.482, 7.128], [1.754, 0.565, 9.036], [11.285, 7.274, 0.696], [5.17, 4.81, 8.522], [0.173, 8.04, 3.157], [6.558, 0.408, 8.437], [3.465, 0.982, 2.725], [10.438, 1.349, 5.17], [9.048, 3.588, 0.115], [4.664, 10.348, 7.387], [8.765, 1.659, 9.803], [1.167, 8.074, 7.377], [10.523, 0.197, 9.363], [7.535, 8.402, 9.908], [3.419, 6.517, 7.323], [5.409, 8.015, 0.113], [7.659, 2.331, 2.999], [3.807, 5.109, 3.392], [0.565, 3.356, 5.835], [0.14, 4.73, 11.328], [4.862, 2.858, 2.291], [6.703, 3.325, 10.201], [8.268, 11.261, 2.466], [10.15, 8.747, 6.323], [1.148, 9.297, 5.084], [0.827, 9.652, 9.858], [7.678, 4.077, 7.872], [8.721, 4.493, 3.931], [3.82, 0.062, 5.16], [4.051, 0.67, 9.4], [1.531, 5.559, 2.034], [0.375, 10.538, 7.342], [8.062, 2.573, 5.545], [9.856, 2.627, 7.474], [5.464, 10.021, 9.981], [8.368, 7.258, 7.644], [8.82, 0.423, 6.894], [5.729, 0.621, 2.271], [3.796, 2.722, 4.655], [7.384, 1.516, 0.554], [3.819, 6.634, 9.888], [7.272, 9.782, 0.63], [9.944, 4.553, 9.266], [5.562, 9.318, 4.961], [2.629, 11.062, 11.065], [1.866, 6.862, 5.191], [11.001, 2.344, 10.279], [6.428, 0.117, 5.87], [2.733, 8.473, 11.379], [7.286, 5.852, 9.674], [7.77, 8.306, 5.213], [3.817, 6.319, 1.089]], "Si": [[11.082, 8.552, 1.695], [4.628, 3.733, 3.664], [5.056, 10.632, 5.806], [0.25, 2.286, 4.663], [9.296, 4.099, 7.868], [4.526, 6.32, 8.475], [7.282, 1.082, 2.088], [0.509, 10.932, 8.9], [6.663, 4.476, 9.073], [2.985, 6.164, 2.451], [1.491, 8.01, 4.104], [0.165, 5.75, 1.18], [7.948, 2.548, 10.891], [8.076, 9.708, 2.028], [6.426, 9.081, 10.866], [8.564, 8.5, 6.612], [7.597, 3.371, 4.214], [10.275, 4.588, 3.5], [7.382, 11.232, 7.165], [10.41, 3.827, 10.633], [9.297, 1.775, 6.219], [3.936, 7.397, 11.303], [0.326, 9.17, 6.505], [7.266, 7.239, 8.835], [11.371, 4.845, 6.076], [3.135, 1.262, 4.292], [5.16, 11.061, 8.797], [1.709, 9.709, 11.232], [1.92, 6.761, 6.805]]}}, "structure_relaxed_by_dft": {"cubic_cell_side_angstrom": 11.405, "positions_angstrom": {"B": [[10.109, 1.412, 9.782], [2.811, 0.327, 9.864], [6.794, 8.893, 4.461], [4.688, 1.476, 2.362]], "O": [[2.739, 7.676, 3.079], [6.103, 4.018, 4.321], [11.127, 5.469, 4.589], [9.892, 5.021, 6.688], [0.677, 9.716, 1.096], [10.311, 5.367, 2.104], [1.525, 1.343, 4.423], [11.051, 3.148, 3.395], [7.096, 9.036, 3.131], [5.767, 7.358, 8.211], [9.543, 9.033, 1.833], [7.749, 9.667, 7.386], [1.006, 5.483, 7.13], [1.755, 0.564, 9.031], [11.293, 7.283, 0.69], [5.17, 4.817, 8.514], [0.175, 8.037, 3.153], [6.563, 0.411, 8.434], [3.469, 0.97, 2.734], [10.43, 1.358, 5.167], [9.047, 3.594, 0.102], [4.666, 10.348, 7.397], [8.757, 1.657, 9.801], [1.173, 8.081, 7.377], [10.522, 0.198, 9.352], [7.544, 8.405, 9.921], [3.423, 6.528, 7.324], [5.414, 8.017, 0.105], [7.666, 2.329, 3.02], [3.801, 5.107, 3.395], [0.564, 3.355, 5.829], [0.137, 4.733, 11.333], [4.862, 2.855, 2.301], [6.697, 3.32, 10.197], [8.286, 11.27, 2.469], [10.157, 8.735, 6.323], [1.148, 9.299, 5.08], [0.831, 9.662, 9.858], [7.685, 4.09, 7.876], [8.725, 4.5, 3.937], [3.818, 0.054, 5.167], [4.058, 0.672, 9.404], [1.528, 5.567, 2.034], [0.371, 10.54, 7.338], [8.06, 2.589, 5.564], [9.863, 2.63, 7.483], [5.481, 10.031, 9.984], [8.379, 7.25, 7.661], [8.821, 0.423, 6.892], [5.742, 0.621, 2.28], [3.796, 2.714, 4.656], [7.395, 1.528, 0.566], [3.823, 6.642, 9.889], [7.272, 9.79, 0.642], [9.947, 4.569, 9.261], [5.556, 9.307, 4.97], [2.627, 11.07, 11.068], [1.867, 6.862, 5.194], [10.997, 2.353, 10.263], [6.434, 0.094, 5.87], [2.734, 8.475, 11.381], [7.276, 5.852, 9.689], [7.763, 8.291, 5.232], [3.817, 6.323, 1.089]], "Si": [[11.088, 8.559, 1.693], [4.627, 3.733, 3.671], [5.054, 10.622, 5.812], [0.243, 2.285, 4.654], [9.302, 4.107, 7.863], [4.53, 6.328, 8.475], [7.294, 1.086, 2.098], [0.506, 10.939, 8.895], [6.66, 4.476, 9.074], [2.987, 6.165, 2.451], [1.49, 8.008, 4.105], [0.164, 5.758, 1.176], [7.945, 2.549, 10.889], [8.082, 9.716, 2.037], [6.434, 9.09, 10.877], [8.572, 8.488, 6.621], [7.601, 3.38, 4.227], [10.278, 4.602, 3.5], [7.391, 11.226, 7.17], [10.412, 3.837, 10.628], [9.296, 1.779, 6.229], [3.94, 7.401, 11.307], [0.324, 9.171, 6.502], [7.273, 7.242, 8.849], [11.381, 4.847, 6.072], [3.13, 1.252, 4.299], [5.166, 11.07, 8.803], [1.714, 9.714, 11.235], [1.923, 6.763, 6.811]]}}, "run_times": ["melt and quench on the learned potential PET-MAD-S 1.6, 2 runs (102 atoms): 2,970 to 3,012 s each on 4 vCPUs (Intel Xeon).", "r²SCAN+rVV10 relaxation in VASP, 6 runs (97 to 102 atoms): 236 to 452 s each on 16 vCPUs (AMD EPYC, Intel Xeon).", "r²SCAN response to a field in VASP, 4 runs (97 to 102 atoms): 976 to 2,209 s each on 16 vCPUs (AMD EPYC).", "r²SCAN response to a field in VASP (again, by damped steps, as the Born charges had missed their sum rule), 4 runs (97 to 102 atoms): 1,609 to 3,538 s each on 16 vCPUs (AMD EPYC, Intel Xeon).", "r²SCAN+rVV10 force constants in VASP, 4 runs (97 to 102 atoms): 440 to 797 s each on 16 vCPUs (AMD EPYC, Intel Xeon).", "r²SCAN+rVV10 elastic constants in VASP, 6 runs (97 to 102 atoms): 804 to 1,221 s each on 16 vCPUs (AMD EPYC, Intel Xeon).", "HSE06 levels in VASP, 4 runs (97 to 102 atoms): 103 to 170 s each on 16 vCPUs (AMD EPYC, Intel Xeon).", "r²SCAN optical spectrum in VASP, 4 runs (97 to 102 atoms): 364 to 620 s each on 16 vCPUs (AMD EPYC).", "melt and quench on the learned potential PET-MAD-S 1.6 (with VASP's single points, to correct its pressure), 4 runs (97 to 102 atoms): 2,689 to 2,757 s each on 4 vCPUs (Intel Xeon)."]}